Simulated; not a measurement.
{"formula": "CaSc4Pt5", "space_group": "P4/mmm", "property": "orbital make-up of the electronic states", "method": {"name": "r²SCAN, with Löwdin's projections of the states", "program": "our DFT code", "known_error": "In our tests on 61 crystals, our DFT code and VASP agreed within 0.05 eV on a centre and 1 point on a share nine times in ten, but another choice of orbitals often changes a share by 10 to 60% of itself, and typically moves a centre by 0.1 eV, or by 0.3 for an early metal's d and 0.7 for a metal's p."}, "notes": ["Our DFT code projects the states on free atoms' orbitals, made orthogonal by Löwdin's method, and our own script averages over energy, so counts and shares are approximate.", "A shell's centre is the mean energy of the middle 80% of its filled states, over all its element's atoms, and its marks are the means around their 10% and 90% points. Its count includes its share of the bonds, so a formally empty shell has one too.", "Energies are from the Fermi level, and states are counted down to −12 eV, or −17 for Sc 3d. A shell may have gaps between its marks, so its centre is a mean and needn't be a level. Weight in a distant band can pull a mark far out, and the centre too.", "Densities of states are of both spins, and are converged to about 5%, except beside narrow peaks and in dips. Those at the Fermi level are averaged over about 0.1 eV, so beside a steep edge they take in its tail.", "The rest of the states lies in shells that aren't named, such as most elements' outer s, or in no orbital, as between the atoms. Most metals' empty p shells aren't projected on, so their neighbours' counts and shares take in part of that weight.", "The empty d shell of Ca is projected on for the shares, and not for the counts.", "The d shells of Ca and Sc are wide enough to take in part of the neighbours' states, so their weight in the filled states and at the Fermi level can be too high.", "These states are calculated without spin–orbit coupling, which would split Pt 5d."], "structure": {"cell": {"a": 3.31, "c": 16.792}, "sites": [["Ca", "1a", 0, 0, 0], ["Sc", "2g", 0, 0, 0.2089], ["Sc", "2g", 0, 0, 0.4036], ["Pt", "1d", 0.5, 0.5, 0.5], ["Pt", "2h", 0.5, 0.5, 0.1237], ["Pt", "2h", 0.5, 0.5, 0.3114]], "relaxed_in": "r²SCAN", "starting_structure": "a calculated one from the Open Quantum Materials Database"}, "values": {"filled_shells": {"Sc 3d": {"electrons_per_atom": 1.8, "centre_eV": -3.1, "lower_mark_eV": -5.2, "upper_mark_eV": -0.4}, "Pt 5d": {"electrons_per_atom": 9.1, "centre_eV": -3.64, "lower_mark_eV": -4.9, "upper_mark_eV": -2.2}}, "states_at_the_fermi_level_per_eV_per_atom": 0.48, "mean_states_per_eV_per_atom_in_ranges_from_the_fermi_level": {"−1.5 to 0 eV": 0.41, "−0.3 to 0 eV": 0.47, "0 to 0.3 eV": 0.49, "0 to 1.5 eV": 0.81}, "shares_at_the_fermi_level_percent": {"Sc 3d": 41, "Pt 5d": 19, "Ca 3d": 8, "the rest": 32}, "states_at_the_fermi_level_per_eV_per_atom_of_its_element": {"Ca 3d": 0.38, "Sc 3d": 0.49, "Pt 5d": 0.18}}, "ground_state": {"method": "r²SCAN", "program": "our DFT code", "energy_above_hull_meV_per_atom": 1, "magnetic_order": "none"}, "notes_on_the_results": {"notes": ["Within 1.5 eV of the Fermi level the density of states, per eV and atom and averaged over about 0.1 eV, is highest (1.34) at +1.30 eV. Within 1.5 eV of the Fermi level it is lowest (0.28) at −0.95 eV."]}, "run_times": {"this_property": ["Our DFT code, r²SCAN single point with density of states, 2 runs (10 atoms, 363 k-points, 1,600-point k-mesh for the density of states): 20 s each on 16 vCPUs (AMD EPYC).", "Of these, the runs added for the analysis of the shells (methods run: r²SCAN) used 5.3 vCPU-minutes.", "Of these, the runs added for the analysis of the Fermi level (methods run: r²SCAN) used 5.3 vCPU-minutes.", "A calculation may also rest on runs that weren't added for it."]}}